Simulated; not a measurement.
{"formula": "TaMoZn4", "space_group": "F-43m", "property": "orbital make-up of the electronic states", "method": {"name": "r²SCAN, with Löwdin's projections of the states", "program": "our DFT code", "known_error": "In our tests on 61 crystals, our DFT code and VASP agreed within 0.05 eV on a centre and 1 point on a share nine times in ten, but another choice of orbitals often changes a share by 10 to 60% of itself, and typically moves a centre by 0.1 eV, or by 0.3 for an early metal's d and 0.7 for a metal's p."}, "notes": ["Our DFT code projects the states on free atoms' orbitals, made orthogonal by Löwdin's method, and our own script averages over energy, so counts and shares are approximate.", "A shell's centre is the mean energy of the middle 80% of its filled states, over all its element's atoms, and its marks are the means around their 10% and 90% points. Its count includes its share of the bonds, so a formally empty shell has one too.", "In our tests against measurement (in arXiv:1505.05245 and arXiv:2007.11150), r²SCAN put the d states of Zn and Cd 1.6 to 3.2 eV too high.", "Energies are from the Fermi level, and states are counted down to −17 eV. A shell may have gaps between its marks, so its centre is a mean and needn't be a level. Weight in a distant band can pull a mark far out, and the centre too.", "Densities of states are of both spins, and are converged to about 5%, except beside narrow peaks and in dips. Those at the Fermi level are averaged over about 0.1 eV, so beside a steep edge they take in its tail.", "These states are calculated without spin–orbit coupling, which would split Ta 5d."], "caution": "Some of these results are doubtful; see the notes after them.", "structure": {"cell": {"a": 6.963}, "sites": [["Ta", "4a", 0, 0, 0], ["Mo", "4c", 0.25, 0.25, 0.25], ["Zn", "16e", 0.6246, 0.6246, 0.6246]], "relaxed_in": "r²SCAN", "starting_structure": "a calculated one from the Alexandria database"}, "values": {"filled_shells": {"Ta 5d": {"electrons_per_atom": 4.5, "centre_eV": -1.99, "lower_mark_eV": -5.9, "upper_mark_eV": -0.8}, "Mo 4d": {"electrons_per_atom": 5.8, "centre_eV": -1.73, "lower_mark_eV": -4.9, "upper_mark_eV": -0.6}, "Zn 3d": {"electrons_per_atom": 9.9, "centre_eV": -7.62, "lower_mark_eV": -8.4, "upper_mark_eV": -7.0}}, "states_at_the_fermi_level_per_eV_per_atom": 0.4, "mean_states_per_eV_per_atom_in_ranges_from_the_fermi_level": {"−1.5 to 0 eV": 0.75, "−0.3 to 0 eV": 0.4, "0 to 0.3 eV": 0.32, "0 to 1.5 eV": 0.29}, "shares_at_the_fermi_level_percent": {"Mo 4d": 39, "Ta 5d": 19, "Zn 3d": 3, "the rest": 40}, "states_at_the_fermi_level_per_eV_per_atom_of_its_element": {"Ta 5d": 0.45, "Mo 4d": 0.93, "Zn 3d": 0.018}}, "ground_state": {"method": "r²SCAN", "program": "our DFT code", "energy_above_hull_meV_per_atom": 0, "magnetic_order": "none"}, "notes_on_the_results": {"notes": ["Within 1.5 eV of the Fermi level the density of states, per eV and atom and averaged over about 0.1 eV, is highest (1.48) at −1.05 eV. It stays above half of that from −1.63 to −0.88 eV, which reaches beyond those 1.5 eV. Within 1.5 eV of the Fermi level it is lowest (0.088) at +0.65 eV.", "The rest of the states lies in shells that aren't named, such as most elements' outer s, or in no orbital, as between the atoms. At the Fermi level it is so large that the named shells are a poor description. Most metals' empty p shells aren't projected on, so their neighbours' counts and shares take in part of that weight."]}, "run_times": {"this_property": ["Our DFT code, r²SCAN single point with density of states (6 atoms, 9×9×9 k-mesh, 16×16×16 k-mesh for the density of states): 25 s on 4 vCPUs (AMD EPYC)."]}}